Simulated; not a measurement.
{"formula": "YAu8Al4", "space_group": "I4/mmm", "property": "plasma frequency and Fermi velocity", "method": {"name": "r²SCAN", "program": "The DFT code and BoltzTraP2 26.3.1", "known_error": "In our tests on 28 metals, its plasma frequencies missed the measured ones by 13% in the median and were mostly too high, most of all in the magnets Fe and FeSn, at 1.7 and 2.6 times the measured."}, "notes": ["BoltzTraP2 interpolated the bands from 714 irreducible k-points. The sums over the Fermi surface are at 300 K, without spin–orbit coupling. The plasma frequency is Drude's, unscreened. All electrons are taken to have one mean free path λ, which isn't calculated. Correlations that make electrons heavier are left out."], "structure": {"cell": {"a": 9.099, "c": 5.527}, "sites": [["Y", "2a", 0, 0, 0], ["Au", "8i", 0.3246, 0, 0], ["Au", "8j", 0.2804, 0.5, 0], ["Al", "8f", 0.25, 0.25, 0.25]], "relaxed_in": "r²SCAN", "starting_structure": "a calculated one from the Alexandria database"}, "values": {"plasma_frequency_eV": 5.09, "rms_fermi_velocity_1e5_m_per_s": 7.0, "resistivity_times_mean_free_path_1e-16_ohm_m2": 14.3, "lowest_plasma_frequency_eV": 4.62, "highest_plasma_frequency_eV": 5.92, "resistivity_times_mean_free_path_along_best_axis_1e-16_ohm_m2": 11.1, "resistivity_times_mean_free_path_along_worst_axis_1e-16_ohm_m2": 16.8}, "ground_state": {"method": "r²SCAN", "program": "dft", "energy_above_hull_meV_per_atom": 19, "magnetic_order": "none"}, "notes_on_the_results": {"notes": ["The plasma frequency is 4.62 eV in the ab plane and 5.92 along c, with a root mean square of 5.09. On their own k-mesh, these sums have 0.36 states per eV and atom at the Fermi level.", "The resistivity times λ is 16.8 × 10⁻¹⁶ Ω m² in the ab plane and 11.1 along c, with a harmonic mean of 14.3."]}, "run_times": {"this_property": ["r²SCAN single point with band energies, 6 runs (13 atoms, 180 k-points): from 22 s (bands at 42 k-points) to 1.8 min (bands at 714 k-points) on 4 vCPUs, summing to 4.8 min.", "r²SCAN single point with band energies (13 atoms, 180 k-points, bands at 320 k-points): 3 s on one H100 GPU.", "BoltzTraP2, band interpolation and Boltzmann transport, 4 runs (13 atoms, 8 bands): from 7 s (42 irreducible k-points) to 12 s (714 irreducible k-points) on 4 vCPUs, summing to 34 s.", "Together these used 21 vCPU-minutes and 3 s of an H100."]}}